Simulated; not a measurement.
{"material": "amorphous Hf₀.₆Sc₀.₄O₁.₈ on GaN", "family": "amorphous insulators on GaN and silicon carbide", "design": {"channel": "GaN", "host": "Hf", "guest": "Sc", "share": 0.4, "nitrogen": 0}, "what": "one periodic stack of amorphous Hf₀.₆Sc₀.₄O₁.₈ and GaN(0001), with two interfaces", "formula": "Ga120Hf24Sc16H18N120O81", "method": "Quenched from the melt with the learned potential PET-MAD, and partly relaxed in r²SCAN with the channel's inner planes held. The barriers use this stack's line-up, HSE06 edges for the channel, and dielectric-dependent PBE0 edges for the vibrating glass. The channel is two mirrored halves, whose backs are capped with hydrogen and face each other across a gap.", "check_against_measurements": {"summary": "Barriers for holes were compared with 18 photoemission values from three groups, mostly of simple oxides on GaN. A change of insulator within one group's values was 0.63 eV off, against 1.03 eV for predicting no change, but among the metal oxides alone it was hardly better than predicting no change. Barriers for electrons failed the same check (1.6 eV off, no better than no change), and oxynitrides, the interface's own dipole and the other properties are unchecked.", "properties": {"barrier for holes": {"bar": "missed, with an error in a change of 0.63 eV, where 0.5 was allowed and predicting no change gives 1.03", "least_change_taken_as_resolved": "0.65 eV"}}, "failed": {"barrier for electrons": "an error in a change of 1.63 eV, against a bar of 0.50 and 1.60 for predicting no change"}}, "caveats": ["The hybrid's gaps of these glasses can miss those of real films by about 2 eV either way. Silica's is 9.9 eV against a measured 8.9 (Afanas'ev and Stesmans, 2000), and MgO's barriers on GaN are 2.3 eV for holes and 0.1 for electrons, against a measured 1.2 and 2.8 (Supardan and colleagues, 2019)."], "caution": "Some of these results are doubtful; see the notes after them.", "against_photoemission": "This very pair wasn't compared. In the check's HfO₂ on GaN, the barrier for holes is 0.31 eV above the median of 2 series of measurements (whose values span 1.3 eV). This design may miss by another amount.", "quench_ps": 13.8, "barriers_ev": {"electrons": 1.711, "holes": 1.21}, "r2scan_gap_at_one_k_point_ev": 2.181, "largest_force_left_ev_angstrom": 0.129, "structure_from_learned_potential": {"lattice_angstrom": [[9.567, 5.524, 0.0], [-9.567, 5.524, 0.0], [0.0, 0.0, 46.662]], "sites_fractional": [["Ga", 0.9963, 0.4959, 0.5995], ["Ga", 0.1598, 0.8292, 0.6031], ["Ga", 0.996, 0.9965, 0.6019], ["Ga", 0.1626, 0.3271, 0.6007], ["Ga", 0.3222, 0.6551, 0.603], ["Ga", 0.3293, 0.1639, 0.6019], ["Ga", 0.4974, 0.498, 0.6034], ["Ga", 0.6632, 0.8312, 0.601], ["Ga", 0.4877, 0.9877, 0.6003], ["Ga", 0.6613, 0.3268, 0.5999], ["Ga", 0.8293, 0.6595, 0.6004], ["Ga", 0.8268, 0.1629, 0.6012], ["N", 0.1627, 0.6654, 0.5876], ["N", 0.3253, 0.996, 0.5881], ["N", 0.1627, 0.1613, 0.5876], ["N", 0.3298, 0.4944, 0.5882], ["N", 0.4916, 0.8218, 0.5876], ["N", 0.4951, 0.3314, 0.5881], ["N", 0.6637, 0.6639, 0.5881], ["N", 0.8307, 0.997, 0.5878], ["N", 0.6566, 0.1576, 0.5871], ["N", 0.8283, 0.4932, 0.5865], ["N", 0.9957, 0.8301, 0.5878], ["N", 0.9958, 0.3273, 0.5872], ["Ga", 0.1671, 0.6674, 0.5459], ["Ga", 0.3319, 0.9995, 0.546], ["Ga", 0.1663, 0.1658, 0.5458], ["Ga", 0.3334, 0.4998, 0.5462], ["Ga", 0.4987, 0.8313, 0.5458], ["Ga", 0.4991, 0.3336, 0.5461], ["Ga", 0.6661, 0.6662, 0.546], ["Ga", 0.8335, 0.9997, 0.5459], ["Ga", 0.6654, 0.1655, 0.5455], ["Ga", 0.8329, 0.4994, 0.5451], ["Ga", 0.0001, 0.8333, 0.546], ["Ga", 0.9995, 0.3323, 0.5455], ["N", 0.0, 0.5, 0.5319], ["N", 0.1667, 0.8333, 0.5319], ["N", 0.0, 0.0, 0.5319], ["N", 0.1667, 0.3333, 0.5319], ["N", 0.3333, 0.6667, 0.5319], ["N", 0.3333, 0.1667, 0.5319], ["N", 0.5, 0.5, 0.5319], ["N", 0.6667, 0.8333, 0.5319], ["N", 0.5, 0.0, 0.5319], ["N", 0.6667, 0.3333, 0.5319], ["N", 0.8333, 0.6667, 0.5319], ["N", 0.8333, 0.1667, 0.5319], ["Ga", 0.0, 0.5, 0.49], ["Ga", 0.1667, 0.8333, 0.49], ["Ga", 0.0, 0.0, 0.49], ["Ga", 0.1667, 0.3333, 0.49], ["Ga", 0.3333, 0.6667, 0.49], ["Ga", 0.3333, 0.1667, 0.49], ["Ga", 0.5, 0.5, 0.49], ["Ga", 0.6667, 0.8333, 0.49], ["Ga", 0.5, 0.0, 0.49], ["Ga", 0.6667, 0.3333, 0.49], ["Ga", 0.8333, 0.6667, 0.49], ["Ga", 0.8333, 0.1667, 0.49], ["N", 0.1667, 0.6667, 0.4763], ["N", 0.3333, 1.0, 0.4763], ["N", 0.1667, 0.1667, 0.4763], ["N", 0.3333, 0.5, 0.4763], ["N", 0.5, 0.8333, 0.4763], ["N", 0.5, 0.3333, 0.4763], ["N", 0.6667, 0.6667, 0.4763], ["N", 0.8333, 1.0, 0.4763], ["N", 0.6667, 0.1667, 0.4763], ["N", 0.8333, 0.5, 0.4763], ["N", 0.0, 0.8333, 0.4763], ["N", 1.0, 0.3333, 0.4763], ["Ga", 0.1667, 0.6667, 0.4343], ["Ga", 0.3333, 1.0, 0.4343], ["Ga", 0.1667, 0.1667, 0.4343], ["Ga", 0.3333, 0.5, 0.4343], ["Ga", 0.5, 0.8333, 0.4343], ["Ga", 0.5, 0.3333, 0.4343], ["Ga", 0.6667, 0.6667, 0.4343], ["Ga", 0.8333, 1.0, 0.4343], ["Ga", 0.6667, 0.1667, 0.4343], ["Ga", 0.8333, 0.5, 0.4343], ["Ga", 0.0, 0.8333, 0.4343], ["Ga", 1.0, 0.3333, 0.4343], ["N", 0.0, 0.5, 0.4206], ["N", 0.1667, 0.8333, 0.4206], ["N", 0.0, 0.0, 0.4206], ["N", 0.1667, 0.3333, 0.4206], ["N", 0.3333, 0.6667, 0.4206], ["N", 0.3333, 0.1667, 0.4206], ["N", 0.5, 0.5, 0.4206], ["N", 0.6667, 0.8333, 0.4206], ["N", 0.5, 0.0, 0.4206], ["N", 0.6667, 0.3333, 0.4206], ["N", 0.8333, 0.6667, 0.4206], ["N", 0.8333, 0.1667, 0.4206], ["Ga", 0.0, 0.5, 0.3787], ["Ga", 0.1667, 0.8333, 0.3787], ["Ga", 0.0, 0.0, 0.3787], ["Ga", 0.1667, 0.3333, 0.3787], ["Ga", 0.3333, 0.6667, 0.3787], ["Ga", 0.3333, 0.1667, 0.3787], ["Ga", 0.5, 0.5, 0.3787], ["Ga", 0.6667, 0.8333, 0.3787], ["Ga", 0.5, 0.0, 0.3787], ["Ga", 0.6667, 0.3333, 0.3787], ["Ga", 0.8333, 0.6667, 0.3787], ["Ga", 0.8333, 0.1667, 0.3787], ["N", 0.1667, 0.6667, 0.3649], ["N", 0.3333, 1.0, 0.3649], ["N", 0.1667, 0.1667, 0.3649], ["N", 0.3333, 0.5, 0.3649], ["N", 0.5, 0.8333, 0.3649], ["N", 0.5, 0.3333, 0.3649], ["N", 0.6667, 0.6667, 0.3649], ["N", 0.8333, 1.0, 0.3649], ["N", 0.6667, 0.1667, 0.3649], ["N", 0.8333, 0.5, 0.3649], ["N", 0.0, 0.8333, 0.3649], ["N", 1.0, 0.3333, 0.3649], ["H", 0.3333, 1.0, 0.3431], ["H", 0.1667, 0.1667, 0.3431], ["H", 0.3333, 0.5, 0.3431], ["H", 0.5, 0.8333, 0.3431], ["H", 0.6667, 0.6667, 0.3431], ["H", 0.6667, 0.1667, 0.3431], ["H", 0.8333, 0.5, 0.3431], ["H", 0.0, 0.8333, 0.3431], ["H", 1.0, 0.3333, 0.3431], ["Ga", 0.0079, 0.5057, 0.001], ["Ga", 0.1742, 0.8379, 0.0006], ["Ga", 0.0071, 0.0036, 0.0008], ["Ga", 0.1742, 0.3402, 0.0026], ["Ga", 0.3399, 0.6701, 0.0015], ["Ga", 0.3405, 0.1686, 0.0001], ["Ga", 0.5074, 0.5044, 0.0002], ["Ga", 0.6736, 0.8386, 0.0001], ["Ga", 0.5069, 0.0041, 0.9999], ["Ga", 0.6767, 0.3407, 0.9979], ["Ga", 0.8388, 0.6725, 0.9995], ["Ga", 0.8405, 0.1737, 0.0002], ["N", 0.1731, 0.6708, 0.0146], ["N", 0.3413, 0.0041, 0.0141], ["N", 0.1737, 0.1704, 0.0139], ["N", 0.342, 0.5049, 0.015], ["N", 0.507, 0.8383, 0.0136], ["N", 0.5074, 0.3362, 0.0126], ["N", 0.6719, 0.6721, 0.014], ["N", 0.8405, 0.0062, 0.0137], ["N", 0.6718, 0.1727, 0.0132], ["N", 0.8402, 0.5065, 0.0135], ["N", 0.0064, 0.8366, 0.0137], ["N", 0.0057, 0.3378, 0.0143], ["Ga", 0.1673, 0.667, 0.056], ["Ga", 0.3344, 0.0005, 0.0558], ["Ga", 0.1677, 0.1666, 0.0558], ["Ga", 0.3351, 0.5009, 0.0563], ["Ga", 0.5012, 0.8343, 0.0556], ["Ga", 0.5014, 0.3337, 0.055], ["Ga", 0.6674, 0.6676, 0.0556], ["Ga", 0.8343, 0.001, 0.0556], ["Ga", 0.6672, 0.1679, 0.0552], ["Ga", 0.8338, 0.5007, 0.0553], ["Ga", 0.0005, 0.8332, 0.0556], ["Ga", 0.0003, 0.3337, 0.056], ["N", 0.0, 0.5, 0.0694], ["N", 0.1667, 0.8333, 0.0694], ["N", 0.0, 0.0, 0.0694], ["N", 0.1667, 0.3333, 0.0694], ["N", 0.3333, 0.6667, 0.0694], ["N", 0.3333, 0.1667, 0.0694], ["N", 0.5, 0.5, 0.0694], ["N", 0.6667, 0.8333, 0.0694], ["N", 0.5, 0.0, 0.0694], ["N", 0.6667, 0.3333, 0.0694], ["N", 0.8333, 0.6667, 0.0694], ["N", 0.8333, 0.1667, 0.0694], ["Ga", 0.0, 0.5, 0.1113], ["Ga", 0.1667, 0.8333, 0.1113], ["Ga", 0.0, 0.0, 0.1113], ["Ga", 0.1667, 0.3333, 0.1113], ["Ga", 0.3333, 0.6667, 0.1113], ["Ga", 0.3333, 0.1667, 0.1113], ["Ga", 0.5, 0.5, 0.1113], ["Ga", 0.6667, 0.8333, 0.1113], ["Ga", 0.5, 0.0, 0.1113], ["Ga", 0.6667, 0.3333, 0.1113], ["Ga", 0.8333, 0.6667, 0.1113], ["Ga", 0.8333, 0.1667, 0.1113], ["N", 0.1667, 0.6667, 0.125], ["N", 0.3333, 1.0, 0.125], ["N", 0.1667, 0.1667, 0.125], ["N", 0.3333, 0.5, 0.125], ["N", 0.5, 0.8333, 0.125], ["N", 0.5, 0.3333, 0.125], ["N", 0.6667, 0.6667, 0.125], ["N", 0.8333, 1.0, 0.125], ["N", 0.6667, 0.1667, 0.125], ["N", 0.8333, 0.5, 0.125], ["N", 0.0, 0.8333, 0.125], ["N", 1.0, 0.3333, 0.125], ["Ga", 0.1667, 0.6667, 0.167], ["Ga", 0.3333, 1.0, 0.167], ["Ga", 0.1667, 0.1667, 0.167], ["Ga", 0.3333, 0.5, 0.167], ["Ga", 0.5, 0.8333, 0.167], ["Ga", 0.5, 0.3333, 0.167], ["Ga", 0.6667, 0.6667, 0.167], ["Ga", 0.8333, 1.0, 0.167], ["Ga", 0.6667, 0.1667, 0.167], ["Ga", 0.8333, 0.5, 0.167], ["Ga", 0.0, 0.8333, 0.167], ["Ga", 1.0, 0.3333, 0.167], ["N", 0.0, 0.5, 0.1807], ["N", 0.1667, 0.8333, 0.1807], ["N", 0.0, 0.0, 0.1807], ["N", 0.1667, 0.3333, 0.1807], ["N", 0.3333, 0.6667, 0.1807], ["N", 0.3333, 0.1667, 0.1807], ["N", 0.5, 0.5, 0.1807], ["N", 0.6667, 0.8333, 0.1807], ["N", 0.5, 0.0, 0.1807], ["N", 0.6667, 0.3333, 0.1807], ["N", 0.8333, 0.6667, 0.1807], ["N", 0.8333, 0.1667, 0.1807], ["Ga", 0.0, 0.5, 0.2226], ["Ga", 0.1667, 0.8333, 0.2226], ["Ga", 0.0, 0.0, 0.2226], ["Ga", 0.1667, 0.3333, 0.2226], ["Ga", 0.3333, 0.6667, 0.2226], ["Ga", 0.3333, 0.1667, 0.2226], ["Ga", 0.5, 0.5, 0.2226], ["Ga", 0.6667, 0.8333, 0.2226], ["Ga", 0.5, 0.0, 0.2226], ["Ga", 0.6667, 0.3333, 0.2226], ["Ga", 0.8333, 0.6667, 0.2226], ["Ga", 0.8333, 0.1667, 0.2226], ["N", 0.1667, 0.6667, 0.2364], ["N", 0.3333, 1.0, 0.2364], ["N", 0.1667, 0.1667, 0.2364], ["N", 0.3333, 0.5, 0.2364], ["N", 0.5, 0.8333, 0.2364], ["N", 0.5, 0.3333, 0.2364], ["N", 0.6667, 0.6667, 0.2364], ["N", 0.8333, 1.0, 0.2364], ["N", 0.6667, 0.1667, 0.2364], ["N", 0.8333, 0.5, 0.2364], ["N", 0.0, 0.8333, 0.2364], ["N", 1.0, 0.3333, 0.2364], ["H", 0.3333, 1.0, 0.2582], ["H", 0.1667, 0.1667, 0.2582], ["H", 0.3333, 0.5, 0.2582], ["H", 0.5, 0.8333, 0.2582], ["H", 0.6667, 0.6667, 0.2582], ["H", 0.6667, 0.1667, 0.2582], ["H", 0.8333, 0.5, 0.2582], ["H", 0.0, 0.8333, 0.2582], ["H", 1.0, 0.3333, 0.2582], ["O", 0.1494, 0.8231, 0.6434], ["O", 0.7349, 0.0473, 0.6995], ["O", 0.5974, 0.387, 0.9019], ["O", 0.1129, 0.9835, 0.6918], ["O", 0.8318, 0.1924, 0.9607], ["O", 0.5653, 0.0432, 0.8496], ["Hf", 0.9795, 0.8126, 0.6655], ["O", 0.2563, 0.397, 0.8621], ["O", 0.8548, 0.0247, 0.914], ["O", 0.0196, 0.0071, 0.9606], ["Hf", 0.9096, 0.4491, 0.8278], ["O", 0.2507, 0.5746, 0.9112], ["Hf", 0.9216, 0.9508, 0.831], ["O", 0.5024, 0.5829, 0.9061], ["O", 0.5396, 0.4096, 0.7447], ["Hf", 0.8998, 0.6914, 0.7734], ["Hf", 0.5769, 0.6791, 0.669], ["O", 0.5094, 0.5199, 0.6428], ["Hf", 0.3546, 0.5073, 0.9372], ["Sc", 0.057, 0.092, 0.7721], ["Sc", 0.1905, 0.6773, 0.9395], ["O", 0.6603, 0.4306, 0.6898], ["O", 0.8101, 0.2768, 0.8568], ["O", 0.9849, 0.5582, 0.79], ["O", 0.2708, 0.8316, 0.9089], ["O", 0.9156, 0.3689, 0.6884], ["O", 0.1533, 0.31, 0.6408], ["O", 0.9865, 0.476, 0.6387], ["O", 0.0768, 0.2551, 0.6934], ["Hf", 0.3507, 0.3476, 0.7333], ["O", 0.2974, 0.3199, 0.9143], ["O", 0.2044, 0.8407, 0.9619], ["O", 0.3308, 0.1776, 0.6423], ["O", 0.7349, 0.1939, 0.9097], ["O", 0.1176, 0.1012, 0.8169], ["O", 0.7368, 0.9069, 0.8532], ["Sc", 0.855, 0.8634, 0.9391], ["Hf", 0.6831, 0.5716, 0.7208], ["Hf", 0.1914, 0.5357, 0.8703], ["O", 0.7917, 0.144, 0.6395], ["O", 0.5162, 0.5103, 0.9605], ["O", 0.5004, 0.3015, 0.85], ["Hf", 0.6384, 0.0066, 0.6617], ["O", 0.519, 0.0073, 0.9593], ["Sc", 0.8962, 0.188, 0.8856], ["O", 0.337, 0.6552, 0.9622], ["O", 0.7284, 0.4986, 0.7933], ["O", 0.7805, 0.5089, 0.8482], ["Hf", 0.7458, 0.104, 0.8279], ["Hf", 0.6388, 0.7478, 0.8803], ["O", 0.2173, 0.1527, 0.7471], ["Hf", 0.4306, 0.8985, 0.8795], ["Sc", 0.2264, 0.971, 0.728], ["Sc", 0.3582, 0.0032, 0.9374], ["O", 0.7223, 0.2029, 0.7405], ["O", 0.4931, 0.5781, 0.709], ["Hf", 0.8757, 0.3752, 0.9339], ["O", 0.7833, 0.7236, 0.903], ["Hf", 0.1325, 0.4842, 0.7745], ["O", 0.326, 0.1454, 0.9599], ["O", 0.793, 0.2722, 0.8021], ["Hf", 0.1897, 0.3052, 0.8228], ["Sc", 0.8357, 0.4782, 0.6639], ["O", 0.9053, 0.0666, 0.7447], ["Hf", 0.6886, 0.0245, 0.9359], ["Sc", 0.7881, 0.3717, 0.7637], ["Sc", 0.4421, 0.4032, 0.8823], ["Sc", 0.1829, 0.1838, 0.9437], ["Hf", 0.8995, 0.6472, 0.8765], ["O", 0.5356, 0.1109, 0.6844], ["O", 0.4547, 0.0816, 0.8988], ["O", 0.0372, 0.5879, 0.8615], ["O", 0.3476, 0.2723, 0.6932], ["O", 0.4827, 0.7937, 0.6848], ["O", 0.2759, 0.6185, 0.642], ["O", 0.7464, 0.721, 0.7532], ["O", 0.2026, 0.5771, 0.6965], ["O", 0.4556, 0.9425, 0.6392], ["O", 0.8836, 0.5449, 0.9143], ["Hf", 0.1618, 0.1594, 0.6681], ["O", 0.8244, 0.6911, 0.9605], ["O", 0.701, 0.8745, 0.9604], ["O", 0.1999, 0.3475, 0.9633], ["O", 0.1068, 0.2881, 0.783], ["O", 0.9462, 0.1496, 0.8447], ["O", 0.9815, 0.399, 0.7463], ["O", 0.6582, 0.8444, 0.6413], ["O", 0.5426, 0.8512, 0.7443], ["O", 0.8463, 0.6514, 0.6394], ["O", 0.5681, 0.874, 0.9025], ["O", 0.3845, 0.3978, 0.808], ["Sc", 0.2989, 0.7861, 0.6651], ["O", 0.581, 0.5897, 0.8522], ["Hf", 0.5751, 0.4562, 0.8222], ["Sc", 0.6113, 0.2406, 0.8771], ["O", 0.2277, 0.6663, 0.7536], ["O", 0.7597, 0.7282, 0.6879], ["O", 0.0265, 0.5084, 0.9612], ["O", 0.0094, 0.3667, 0.9029], ["O", 0.9758, 0.6559, 0.6879], ["Hf", 0.1013, 0.431, 0.6659], ["Hf", 0.3765, 0.6808, 0.7245], ["Hf", 0.5068, 0.2615, 0.6693], ["O", 0.1095, 0.4525, 0.8232], ["O", 0.9343, 0.8702, 0.7927], ["O", 0.714, 0.3783, 0.9586], ["O", 0.2964, 0.487, 0.7482], ["O", 0.0122, 0.9952, 0.6421], ["O", 0.4104, 0.062, 0.7437], ["Hf", 0.8939, 0.2162, 0.7172], ["O", 0.2713, 0.8276, 0.7076], ["O", 0.3531, 0.7156, 0.8591], ["Sc", 0.5469, 0.036, 0.7255], ["O", 0.777, 0.9851, 0.7993], ["Sc", 0.7334, 0.8978, 0.7594], ["Sc", 0.6839, 0.5206, 0.935], ["Sc", 0.0746, 0.6429, 0.7226], ["O", 0.6584, 0.3297, 0.6396], ["O", 0.8433, 0.5491, 0.7393], ["O", 0.0656, 0.8006, 0.7478], ["O", 0.9567, 0.8276, 0.8563]]}, "structure_after_r2scan": {"lattice_angstrom": [[9.567, 5.524, 0.0], [-9.567, 5.524, 0.0], [0.0, 0.0, 46.662]], "sites_fractional": [["Ga", 0.9963, 0.4958, 0.5995], ["Ga", 0.1594, 0.829, 0.6029], ["Ga", 0.9959, 0.9963, 0.6015], ["Ga", 0.1621, 0.3271, 0.6007], ["Ga", 0.3225, 0.6556, 0.6029], ["Ga", 0.3292, 0.1639, 0.6017], ["Ga", 0.4968, 0.4982, 0.6028], ["Ga", 0.6629, 0.8309, 0.6008], ["Ga", 0.4882, 0.9881, 0.6003], ["Ga", 0.6606, 0.3266, 0.5998], ["Ga", 0.8292, 0.6595, 0.6002], ["Ga", 0.8261, 0.1624, 0.6011], ["N", 0.1626, 0.6653, 0.5876], ["N", 0.3253, 0.9958, 0.588], ["N", 0.1628, 0.1616, 0.5875], ["N", 0.329, 0.4944, 0.588], ["N", 0.4918, 0.8223, 0.5875], ["N", 0.4949, 0.3315, 0.5879], ["N", 0.6637, 0.6641, 0.5879], ["N", 0.8304, 0.9968, 0.5877], ["N", 0.6565, 0.1578, 0.587], ["N", 0.8282, 0.4929, 0.5865], ["N", 0.9956, 0.8299, 0.5876], ["N", 0.9954, 0.3272, 0.5872], ["Ga", 0.1669, 0.6674, 0.5459], ["Ga", 0.332, 0.9995, 0.546], ["Ga", 0.1663, 0.166, 0.5458], ["Ga", 0.3332, 0.4998, 0.5462], ["Ga", 0.4986, 0.8313, 0.5459], ["Ga", 0.499, 0.3335, 0.546], ["Ga", 0.6661, 0.6663, 0.546], ["Ga", 0.8333, 0.9996, 0.5459], ["Ga", 0.6653, 0.1655, 0.5455], ["Ga", 0.8328, 0.4992, 0.5452], ["Ga", 0.0001, 0.8332, 0.546], ["Ga", 0.9995, 0.3323, 0.5456], ["N", 0.0, 0.5, 0.5319], ["N", 0.1667, 0.8333, 0.5319], ["N", 0.0, 0.0, 0.5319], ["N", 0.1667, 0.3333, 0.5319], ["N", 0.3333, 0.6667, 0.5319], ["N", 0.3333, 0.1667, 0.5319], ["N", 0.5, 0.5, 0.5319], ["N", 0.6667, 0.8333, 0.5319], ["N", 0.5, 0.0, 0.5319], ["N", 0.6667, 0.3333, 0.5319], ["N", 0.8333, 0.6667, 0.5319], ["N", 0.8333, 0.1667, 0.5319], ["Ga", 0.0, 0.5, 0.49], ["Ga", 0.1667, 0.8333, 0.49], ["Ga", 0.0, 0.0, 0.49], ["Ga", 0.1667, 0.3333, 0.49], ["Ga", 0.3333, 0.6667, 0.49], ["Ga", 0.3333, 0.1667, 0.49], ["Ga", 0.5, 0.5, 0.49], ["Ga", 0.6667, 0.8333, 0.49], ["Ga", 0.5, 0.0, 0.49], ["Ga", 0.6667, 0.3333, 0.49], ["Ga", 0.8333, 0.6667, 0.49], ["Ga", 0.8333, 0.1667, 0.49], ["N", 0.1667, 0.6667, 0.4763], ["N", 0.3333, 1.0, 0.4763], ["N", 0.1667, 0.1667, 0.4763], ["N", 0.3333, 0.5, 0.4763], ["N", 0.5, 0.8333, 0.4763], ["N", 0.5, 0.3333, 0.4763], ["N", 0.6667, 0.6667, 0.4763], ["N", 0.8333, 1.0, 0.4763], ["N", 0.6667, 0.1667, 0.4763], ["N", 0.8333, 0.5, 0.4763], ["N", 0.0, 0.8333, 0.4763], ["N", 1.0, 0.3333, 0.4763], ["Ga", 0.1667, 0.6667, 0.4343], ["Ga", 0.3333, 1.0, 0.4343], ["Ga", 0.1667, 0.1667, 0.4343], ["Ga", 0.3333, 0.5, 0.4343], ["Ga", 0.5, 0.8333, 0.4343], ["Ga", 0.5, 0.3333, 0.4343], ["Ga", 0.6667, 0.6667, 0.4343], ["Ga", 0.8333, 1.0, 0.4343], ["Ga", 0.6667, 0.1667, 0.4343], ["Ga", 0.8333, 0.5, 0.4343], ["Ga", 0.0, 0.8333, 0.4343], ["Ga", 1.0, 0.3333, 0.4343], ["N", 0.0, 0.5, 0.4206], ["N", 0.1667, 0.8333, 0.4206], ["N", 0.0, 0.0, 0.4206], ["N", 0.1667, 0.3333, 0.4206], ["N", 0.3333, 0.6667, 0.4206], ["N", 0.3333, 0.1667, 0.4206], ["N", 0.5, 0.5, 0.4206], ["N", 0.6667, 0.8333, 0.4206], ["N", 0.5, 0.0, 0.4206], ["N", 0.6667, 0.3333, 0.4206], ["N", 0.8333, 0.6667, 0.4206], ["N", 0.8333, 0.1667, 0.4206], ["Ga", 0.0, 0.5, 0.3787], ["Ga", 0.1667, 0.8333, 0.3787], ["Ga", 0.0, 0.0, 0.3787], ["Ga", 0.1667, 0.3333, 0.3787], ["Ga", 0.3333, 0.6667, 0.3787], ["Ga", 0.3333, 0.1667, 0.3787], ["Ga", 0.5, 0.5, 0.3787], ["Ga", 0.6667, 0.8333, 0.3787], ["Ga", 0.5, 0.0, 0.3787], ["Ga", 0.6667, 0.3333, 0.3787], ["Ga", 0.8333, 0.6667, 0.3787], ["Ga", 0.8333, 0.1667, 0.3787], ["N", 0.1667, 0.6667, 0.3649], ["N", 0.3333, 1.0, 0.3649], ["N", 0.1667, 0.1667, 0.3649], ["N", 0.3333, 0.5, 0.3649], ["N", 0.5, 0.8333, 0.3649], ["N", 0.5, 0.3333, 0.3649], ["N", 0.6667, 0.6667, 0.3649], ["N", 0.8333, 1.0, 0.3649], ["N", 0.6667, 0.1667, 0.3649], ["N", 0.8333, 0.5, 0.3649], ["N", 0.0, 0.8333, 0.3649], ["N", 1.0, 0.3333, 0.3649], ["H", 0.3333, 1.0, 0.3431], ["H", 0.1667, 0.1667, 0.3431], ["H", 0.3333, 0.5, 0.3431], ["H", 0.5, 0.8333, 0.3431], ["H", 0.6667, 0.6667, 0.3431], ["H", 0.6667, 0.1667, 0.3431], ["H", 0.8333, 0.5, 0.3431], ["H", 0.0, 0.8333, 0.3431], ["H", 1.0, 0.3333, 0.3431], ["Ga", 0.0065, 0.506, 0.0006], ["Ga", 0.1732, 0.8386, 0.0008], ["Ga", 0.0057, 0.0039, 0.0005], ["Ga", 0.1732, 0.3413, 0.0027], ["Ga", 0.3391, 0.6709, 0.0015], ["Ga", 0.3391, 0.1693, 0.0], ["Ga", 0.5064, 0.5052, 0.9999], ["Ga", 0.6721, 0.8389, 1.0], ["Ga", 0.5056, 0.0048, 0.9998], ["Ga", 0.6752, 0.3409, 0.998], ["Ga", 0.8377, 0.673, 0.9993], ["Ga", 0.8389, 0.1736, 0.9997], ["N", 0.1719, 0.6709, 0.0145], ["N", 0.3406, 0.0051, 0.0141], ["N", 0.1724, 0.171, 0.0138], ["N", 0.3413, 0.5057, 0.0149], ["N", 0.5062, 0.8393, 0.0136], ["N", 0.5064, 0.337, 0.0126], ["N", 0.6709, 0.6727, 0.0139], ["N", 0.8395, 0.0066, 0.0135], ["N", 0.6711, 0.1729, 0.0131], ["N", 0.8394, 0.5068, 0.0133], ["N", 0.0054, 0.8375, 0.0137], ["N", 0.0042, 0.3381, 0.0141], ["Ga", 0.167, 0.667, 0.0559], ["Ga", 0.3346, 0.0007, 0.0557], ["Ga", 0.1674, 0.1667, 0.0557], ["Ga", 0.335, 0.5011, 0.0562], ["Ga", 0.5011, 0.8345, 0.0556], ["Ga", 0.5013, 0.3338, 0.055], ["Ga", 0.6672, 0.6675, 0.0555], ["Ga", 0.8341, 0.0011, 0.0554], ["Ga", 0.667, 0.1679, 0.0551], ["Ga", 0.8338, 0.5009, 0.0552], ["Ga", 0.0003, 0.8334, 0.0555], ["Ga", 0.9999, 0.3338, 0.0559], ["N", 0.0, 0.5, 0.0694], ["N", 0.1667, 0.8333, 0.0694], ["N", 0.0, 0.0, 0.0694], ["N", 0.1667, 0.3333, 0.0694], ["N", 0.3333, 0.6667, 0.0694], ["N", 0.3333, 0.1667, 0.0694], ["N", 0.5, 0.5, 0.0694], ["N", 0.6667, 0.8333, 0.0694], ["N", 0.5, 0.0, 0.0694], ["N", 0.6667, 0.3333, 0.0694], ["N", 0.8333, 0.6667, 0.0694], ["N", 0.8333, 0.1667, 0.0694], ["Ga", 0.0, 0.5, 0.1113], ["Ga", 0.1667, 0.8333, 0.1113], ["Ga", 0.0, 0.0, 0.1113], ["Ga", 0.1667, 0.3333, 0.1113], ["Ga", 0.3333, 0.6667, 0.1113], ["Ga", 0.3333, 0.1667, 0.1113], ["Ga", 0.5, 0.5, 0.1113], ["Ga", 0.6667, 0.8333, 0.1113], ["Ga", 0.5, 0.0, 0.1113], ["Ga", 0.6667, 0.3333, 0.1113], ["Ga", 0.8333, 0.6667, 0.1113], ["Ga", 0.8333, 0.1667, 0.1113], ["N", 0.1667, 0.6667, 0.125], ["N", 0.3333, 1.0, 0.125], ["N", 0.1667, 0.1667, 0.125], ["N", 0.3333, 0.5, 0.125], ["N", 0.5, 0.8333, 0.125], ["N", 0.5, 0.3333, 0.125], ["N", 0.6667, 0.6667, 0.125], ["N", 0.8333, 1.0, 0.125], ["N", 0.6667, 0.1667, 0.125], ["N", 0.8333, 0.5, 0.125], ["N", 0.0, 0.8333, 0.125], ["N", 1.0, 0.3333, 0.125], ["Ga", 0.1667, 0.6667, 0.167], ["Ga", 0.3333, 1.0, 0.167], ["Ga", 0.1667, 0.1667, 0.167], ["Ga", 0.3333, 0.5, 0.167], ["Ga", 0.5, 0.8333, 0.167], ["Ga", 0.5, 0.3333, 0.167], ["Ga", 0.6667, 0.6667, 0.167], ["Ga", 0.8333, 1.0, 0.167], ["Ga", 0.6667, 0.1667, 0.167], ["Ga", 0.8333, 0.5, 0.167], ["Ga", 0.0, 0.8333, 0.167], ["Ga", 1.0, 0.3333, 0.167], ["N", 0.0, 0.5, 0.1807], ["N", 0.1667, 0.8333, 0.1807], ["N", 0.0, 0.0, 0.1807], ["N", 0.1667, 0.3333, 0.1807], ["N", 0.3333, 0.6667, 0.1807], ["N", 0.3333, 0.1667, 0.1807], ["N", 0.5, 0.5, 0.1807], ["N", 0.6667, 0.8333, 0.1807], ["N", 0.5, 0.0, 0.1807], ["N", 0.6667, 0.3333, 0.1807], ["N", 0.8333, 0.6667, 0.1807], ["N", 0.8333, 0.1667, 0.1807], ["Ga", 0.0, 0.5, 0.2226], ["Ga", 0.1667, 0.8333, 0.2226], ["Ga", 0.0, 0.0, 0.2226], ["Ga", 0.1667, 0.3333, 0.2226], ["Ga", 0.3333, 0.6667, 0.2226], ["Ga", 0.3333, 0.1667, 0.2226], ["Ga", 0.5, 0.5, 0.2226], ["Ga", 0.6667, 0.8333, 0.2226], ["Ga", 0.5, 0.0, 0.2226], ["Ga", 0.6667, 0.3333, 0.2226], ["Ga", 0.8333, 0.6667, 0.2226], ["Ga", 0.8333, 0.1667, 0.2226], ["N", 0.1667, 0.6667, 0.2364], ["N", 0.3333, 1.0, 0.2364], ["N", 0.1667, 0.1667, 0.2364], ["N", 0.3333, 0.5, 0.2364], ["N", 0.5, 0.8333, 0.2364], ["N", 0.5, 0.3333, 0.2364], ["N", 0.6667, 0.6667, 0.2364], ["N", 0.8333, 1.0, 0.2364], ["N", 0.6667, 0.1667, 0.2364], ["N", 0.8333, 0.5, 0.2364], ["N", 0.0, 0.8333, 0.2364], ["N", 1.0, 0.3333, 0.2364], ["H", 0.3333, 1.0, 0.2582], ["H", 0.1667, 0.1667, 0.2582], ["H", 0.3333, 0.5, 0.2582], ["H", 0.5, 0.8333, 0.2582], ["H", 0.6667, 0.6667, 0.2582], ["H", 0.6667, 0.1667, 0.2582], ["H", 0.8333, 0.5, 0.2582], ["H", 0.0, 0.8333, 0.2582], ["H", 1.0, 0.3333, 0.2582], ["O", 0.1468, 0.8209, 0.643], ["O", 0.739, 0.0482, 0.6993], ["O", 0.589, 0.3898, 0.9019], ["O", 0.1052, 0.9829, 0.6917], ["O", 0.8289, 0.1905, 0.9602], ["O", 0.5503, 0.0432, 0.8494], ["Hf", 0.9772, 0.8107, 0.6654], ["O", 0.2466, 0.3964, 0.8629], ["O", 0.8434, 0.0175, 0.9129], ["O", 0.0145, 0.0092, 0.9603], ["Hf", 0.9012, 0.4452, 0.8279], ["O", 0.2406, 0.5726, 0.9118], ["Hf", 0.9058, 0.9506, 0.8292], ["O", 0.4938, 0.5883, 0.9052], ["O", 0.5362, 0.4087, 0.7442], ["Hf", 0.8927, 0.6929, 0.7729], ["Hf", 0.5697, 0.6762, 0.6686], ["O", 0.507, 0.5206, 0.642], ["Hf", 0.3507, 0.5105, 0.9371], ["Sc", 0.0585, 0.0955, 0.7723], ["Sc", 0.187, 0.6793, 0.9399], ["O", 0.6583, 0.4241, 0.6897], ["O", 0.7988, 0.272, 0.8568], ["O", 0.9774, 0.5516, 0.7897], ["O", 0.2623, 0.8331, 0.9092], ["O", 0.9168, 0.3682, 0.6881], ["O", 0.151, 0.3089, 0.6405], ["O", 0.9874, 0.4758, 0.6386], ["O", 0.0825, 0.2595, 0.6938], ["Hf", 0.3491, 0.3483, 0.7323], ["O", 0.293, 0.322, 0.9147], ["O", 0.2001, 0.8423, 0.9622], ["O", 0.33, 0.1755, 0.6419], ["O", 0.7275, 0.1921, 0.9097], ["O", 0.1072, 0.0986, 0.8175], ["O", 0.7202, 0.9111, 0.8524], ["Sc", 0.8494, 0.8623, 0.9391], ["Hf", 0.6807, 0.5679, 0.7199], ["Hf", 0.1792, 0.5337, 0.8707], ["O", 0.789, 0.1416, 0.6392], ["O", 0.5126, 0.5114, 0.9603], ["O", 0.4889, 0.3024, 0.8502], ["Hf", 0.6383, 0.0046, 0.6619], ["O", 0.5143, 0.008, 0.9592], ["Sc", 0.8864, 0.185, 0.8851], ["O", 0.3356, 0.6583, 0.9622], ["O", 0.7248, 0.5105, 0.7938], ["O", 0.7657, 0.4966, 0.8486], ["Hf", 0.7301, 0.1002, 0.8281], ["Hf", 0.6367, 0.7529, 0.8804], ["O", 0.2184, 0.1552, 0.7471], ["Hf", 0.4205, 0.8989, 0.8794], ["Sc", 0.2229, 0.9726, 0.7277], ["Sc", 0.3528, 0.0049, 0.9376], ["O", 0.725, 0.2044, 0.7403], ["O", 0.4849, 0.5694, 0.7081], ["Hf", 0.8696, 0.3726, 0.9339], ["O", 0.7766, 0.7224, 0.9035], ["Hf", 0.1302, 0.486, 0.7745], ["O", 0.3215, 0.1479, 0.96], ["O", 0.7814, 0.2713, 0.8022], ["Hf", 0.1789, 0.3032, 0.8238], ["Sc", 0.8338, 0.4748, 0.6636], ["O", 0.9074, 0.0699, 0.7449], ["Hf", 0.681, 0.0219, 0.9356], ["Sc", 0.7896, 0.3726, 0.7635], ["Sc", 0.4338, 0.4067, 0.8821], ["Sc", 0.1785, 0.1874, 0.9439], ["Hf", 0.8831, 0.6395, 0.876], ["O", 0.5362, 0.1063, 0.6844], ["O", 0.447, 0.083, 0.8991], ["O", 0.026, 0.5887, 0.8615], ["O", 0.3462, 0.2651, 0.693], ["O", 0.4798, 0.7941, 0.6853], ["O", 0.2778, 0.6193, 0.6419], ["O", 0.7442, 0.7209, 0.7513], ["O", 0.2045, 0.581, 0.6964], ["O", 0.4557, 0.9433, 0.639], ["O", 0.8698, 0.5368, 0.9139], ["Hf", 0.1609, 0.1583, 0.6678], ["O", 0.8224, 0.6914, 0.9606], ["O", 0.6949, 0.8733, 0.9603], ["O", 0.1962, 0.3502, 0.9634], ["O", 0.1038, 0.2908, 0.7835], ["O", 0.9359, 0.1482, 0.8443], ["O", 0.9827, 0.4005, 0.7459], ["O", 0.6547, 0.8413, 0.641], ["O", 0.5434, 0.8485, 0.7438], ["O", 0.846, 0.6503, 0.639], ["O", 0.5598, 0.8764, 0.9024], ["O", 0.3754, 0.401, 0.8091], ["Sc", 0.2972, 0.7875, 0.665], ["O", 0.5786, 0.5952, 0.8521], ["Hf", 0.5671, 0.4584, 0.8225], ["Sc", 0.6018, 0.2423, 0.877], ["O", 0.2275, 0.6672, 0.753], ["O", 0.752, 0.7225, 0.687], ["O", 0.0216, 0.5088, 0.9608], ["O", 0.0008, 0.3653, 0.9022], ["O", 0.9673, 0.6516, 0.6878], ["Hf", 0.1031, 0.4327, 0.6661], ["Hf", 0.3769, 0.6756, 0.7249], ["Hf", 0.5051, 0.2553, 0.6695], ["O", 0.0983, 0.4493, 0.8246], ["O", 0.9236, 0.8765, 0.7903], ["O", 0.7077, 0.375, 0.9587], ["O", 0.2939, 0.4855, 0.7483], ["O", 0.0117, 0.9939, 0.6415], ["O", 0.4093, 0.058, 0.7424], ["Hf", 0.8963, 0.2168, 0.7172], ["O", 0.2529, 0.8283, 0.7055], ["O", 0.3395, 0.7151, 0.8597], ["Sc", 0.5509, 0.0358, 0.7258], ["O", 0.7653, 0.9853, 0.799], ["Sc", 0.7358, 0.8982, 0.7592], ["Sc", 0.6792, 0.5185, 0.9354], ["Sc", 0.0751, 0.6478, 0.7223], ["O", 0.6549, 0.3269, 0.6393], ["O", 0.84, 0.5488, 0.7394], ["O", 0.0632, 0.8009, 0.7482], ["O", 0.9225, 0.8125, 0.8538]]}, "definitions": "The barrier for holes is the channel's valence edge less the insulator's, and that for electrons is the insulator's conduction edge less the channel's. By our own rule, the glass's valence edge passes over one filled level for every 20 anions, which in oxides usually puts it 0.2 to 0.7 eV under the highest, and with nitrogen can put it further. Its conduction edge passes over up to as many empty levels that are spread over fewer than ten atoms.", "notes_on_the_results": {"known_limit": "Against 12 measured cases on GaN and SiC, ten of this method's conduction edges were within about 0.8 eV, as often high as low. MgO's was about 3 eV too low, and that of an oxide of Al and Ti 1.5 eV too high. So a change in the barrier for electrons between insulators was no better than predicting none. "}, "run_times": ["r²SCAN and HSE06 on the channel's crystal (4 atoms): 11 s on 16 vCPUs (Intel Xeon).", "melt, quench and vibrations of the glass with PET-MAD, 6 runs (98 atoms): 1,134 to 1,281 s each on 4 vCPUs (Intel Xeon).", "r²SCAN relaxation of the glass in the DFT code, 6 runs (98 atoms): 154 to 332 s each on 16 vCPUs (AMD EPYC, Intel Xeon).", "levels of the glass in the DFT code, once with HSE06 and twice with dielectric-dependent PBE0, 6 runs (98 atoms): 350 to 711 s each on 16 vCPUs (AMD EPYC, Intel Xeon).", "melt and quench of the insulator on the channel with PET-MAD, 10 runs (289 atoms): 847 to 1,602 s each on 16 vCPUs (AMD EPYC, Intel Xeon).", "r²SCAN relaxation of the stack in the DFT code, 10 runs (379 atoms): 498 to 1,521 s each on 16 vCPUs (AMD EPYC)."]}